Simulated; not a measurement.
{"formula": "Rb3KF4", "space_group": "Pm-3m", "property": "band gap", "method": {"name": "HSE06, without phonons or spin–orbit coupling, but for the values that name the coupling", "program": "dft"}, "structure": {"cell": {"a": 5.569}, "sites": [["Rb", "3c", 0, 0.5, 0.5], ["K", "1a", 0, 0, 0], ["F", "1b", 0.5, 0.5, 0.5], ["F", "3d", 0.5, 0, 0]], "relaxed_in": "r²SCAN", "starting_structure": "a calculated one from the Alexandria database"}, "values": {"band_gap_eV": 7.66, "gap_type": "direct", "valence_top_at": "Γ", "conduction_bottom_at": "Γ", "least_direct_gap_eV": 7.66, "band_gap_with_spin_orbit_eV": 7.65}, "ground_state": {"method": "r²SCAN", "program": "dft", "energy_above_hull_meV_per_atom": 11, "band_gap_eV": 6.37, "magnetic_order": "none"}, "notes_on_the_results": {"notes": ["The gap with spin–orbit coupling is HSE06's, less the 0.01 eV that the coupling takes from the gap in r²SCAN on this structure."], "on_the_method": {"known_error": "In our tests on 19 halides to which it gave over 6 eV, HSE06 was 2 eV narrower than the measured gap on average."}}, "run_times": {"this_property": ["HSE06 single point (8 atoms, 32 k-points): 4 s on 16 vCPUs (Intel Xeon).", "r²SCAN+SOC single point with band energies (8 atoms, 54 k-points, with a search for the band edges over many further k-points): 6 s on 16 vCPUs (Intel Xeon).", "Together these used 2.7 vCPU-minutes.", "Of these, the runs added for a study of the band edges with spin–orbit coupling (methods run: r²SCAN+SOC) used 96 vCPU-seconds.", "A calculation may also rest on runs that weren't added for it."]}}